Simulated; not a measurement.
{"formula": "Ca5MnP4", "space_group": "Cm", "property": "band gap", "method": {"name": "HSE06, without phonons or spin–orbit coupling", "program": "dft", "known_error": "We have no test on such magnets, and in our tests on 44 magnetic insulators of 3d metals HSE06 missed the measured gap by 0.7 eV on average."}, "notes": ["Whether the gap is direct is judged in the zone of the magnetic cell, which is twice as large as the crystal's primitive cell and folds its bands.", "The remaining notes are on the crystal's structure and ground state.", "r²SCAN can choose the wrong magnetic order, or give one to a crystal that really has none."], "values": {"band_gap_eV": 2.0, "gap_type": "indirect", "least_direct_gap_eV": 2.08}, "structure": {"cell": {"a": 16.118, "b": 4.218, "c": 7.251, "beta": 92.06}, "sites": [["Ca", "2a", 0, 0, 0], ["Ca", "2a", 0.0786, 0, 0.4904], ["Ca", "2a", 0.2328, 0, 0.8477], ["Ca", "2a", 0.4344, 0, 0.6475], ["Ca", "2a", 0.8263, 0, 0.3218], ["Mn", "2a", 0.6303, 0, 0.1444], ["P", "2a", 0.2041, 0, 0.2357], ["P", "2a", 0.4816, 0, 0.2786], ["P", "2a", 0.5981, 0, 0.8017], ["P", "2a", 0.8468, 0, 0.7522]], "relaxed_in": "r²SCAN", "starting_structure": "a calculated one from the Open Quantum Materials Database"}, "ground_state": {"method": "r²SCAN", "program": "dft", "energy_above_hull_meV_per_atom": 52, "band_gap_eV": 1.44, "magnetic_order": "antiferromagnetic"}, "run_times": {"this_property": ["HSE06 single point with band energies (20 atoms, 18 k-points, bands at 8 k-points, spin-polarised): 94 s on 16 vCPUs (AMD EPYC)."]}}